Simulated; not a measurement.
{"formula": "CsMg4BiSb2", "space_group": "P4/mmm", "property": "orbital make-up of the electronic states", "method": {"name": "r²SCAN+rVV10, with Löwdin's projections of the states", "program": "our DFT code", "known_error": "In our tests on 61 crystals, our DFT code and VASP agreed within 0.05 eV on a centre and 1 point on a share nine times in ten, but another choice of orbitals often changes a share by 10 to 60% of itself, and typically moves a centre by 0.1 eV, or by 0.3 for an early metal's d and 0.7 for a metal's p."}, "notes": ["Our DFT code projects the states on free atoms' orbitals, made orthogonal by Löwdin's method, and our own script averages over energy, so counts and shares are approximate.", "A shell's centre is the mean energy of the middle 80% of its filled states, over all its element's atoms, and its marks are the means around their 10% and 90% points. Its count includes its share of the bonds, so a formally empty shell has one too.", "Energies are from the valence-band top, and states are counted down to −17 eV. A shell may have gaps between its marks, so its centre is a mean and needn't be a level. Weight in a distant band can pull a mark far out, and the centre too.", "The shares of the highest filled and the lowest empty state are means over any states that are degenerate with them. Those within 0.3 eV can differ, since a flatter band nearby can outweigh that state.", "The empty d shell of Cs isn't projected on, so the other atoms' shares take in part of that weight.", "These states are calculated without spin–orbit coupling, which would split Bi 6p, Cs 5p and Sb 5p.", "The remaining notes are on the crystal's structure and ground state.", "Without spin–orbit coupling, the gap in r²SCAN+rVV10 of a compound of Pb, Bi or Po can be far wider than the real one, as it is in PbTe and Bi₂Te₃.", "With spin–orbit coupling a gap in r²SCAN+rVV10 is usually too narrow, so it needn't be nearer the real one than the gap without."], "caution": "Some of these results are doubtful; see the notes after them.", "values": {"filled_shells": {"Cs 5p": {"electrons_per_atom": 6.0, "centre_eV": -8.89, "lower_mark_eV": -9.2, "upper_mark_eV": -8.4}, "Bi 6s": {"electrons_per_atom": 1.8, "centre_eV": -10.88, "lower_mark_eV": -11.1, "upper_mark_eV": -8.4}, "Bi 6p": {"electrons_per_atom": 5.0, "centre_eV": -2.4, "lower_mark_eV": -3.9, "upper_mark_eV": -0.6}, "Sb 5s": {"electrons_per_atom": 1.8, "centre_eV": -8.47, "lower_mark_eV": -9.2, "upper_mark_eV": -5.8}, "Sb 5p": {"electrons_per_atom": 4.8, "centre_eV": -1.39, "lower_mark_eV": -3.1, "upper_mark_eV": -0.4}}, "shares_within_0.3_eV_of_the_valence_band_top_percent": {"Sb 5p": 67, "Bi 6p": 28, "the rest": 4}, "shares_within_0.3_eV_of_the_conduction_band_bottom_percent": {"Sb 5p": 3, "Bi 6s": 1, "the rest": 96}, "shares_of_the_highest_filled_state_percent": {"Sb 5p": 72, "Bi 6p": 24, "Sb 5s": 1, "the rest": 3}, "shares_of_the_lowest_empty_state_percent": {"Bi 6s": 1, "the rest": 99}}, "structure": {"cell": {"a": 4.75, "c": 11.461}, "sites": [["Cs", "1a", 0, 0, 0], ["Mg", "4i", 0, 0.5, 0.337], ["Bi", "1b", 0, 0, 0.5], ["Sb", "2h", 0.5, 0.5, 0.2042]], "relaxed_in": "r²SCAN+rVV10", "starting_structure": "a calculated one from the Alexandria database"}, "ground_state": {"method": "r²SCAN+rVV10", "program": "our DFT code", "energy_above_hull_meV_per_atom": 16, "magnetic_order": "none"}, "notes_on_the_results": {"notes": ["The highest energy at which Cs 5p holds most of the states is −8.59 eV, with no empty range between that and the next filled states.", "The rest of the states lies in shells that aren't named, such as most elements' outer s, or in no orbital, as between the atoms. At the conduction-band bottom it is so large that the named shells are a poor description. Most metals' empty p shells aren't projected on, so their neighbours' counts and shares take in part of that weight."]}, "run_times": {"this_property": ["Our DFT code, r²SCAN+rVV10 single point with density of states (8 atoms, 108 k-points, 720-point k-mesh for the density of states): 21 s on 16 vCPUs (Intel Xeon)."]}}